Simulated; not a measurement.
{"formula": "Fr2VSeS2", "space_group": "C2/m", "property": "spin–orbit splittings at the band edges", "method": {"name": "r²SCAN with spin–orbit coupling", "program": "dft", "known_error": "In our tests on 11 semiconductors with no atom heavier than tellurium, r²SCAN's split-off energies were typically 5% under the measured ones (in Carrier and Wei, arXiv:cond-mat/0403409), while its gaps are usually too narrow, and its spin splittings have had only one test against measurement (Sakano et al., arXiv:1205.3005)."}, "notes": ["The bands, and so the gap, were made self-consistent with spin–orbit coupling, with no atom moved.", "The crystal has an inversion, which with time reversal keeps every level twofold, so no band's spins are split.", "Coordinates of k are in the reciprocal axes of the conventional cell.", "The remaining notes are on the crystal's structure and ground state.", "Nearly all the compounds of Fr from which the hull is built are copies of like elements' compounds, so a missing competing phase is likelier than usual."], "caution": "The crystal's structure or ground state is in some doubt; see the notes after the results.", "values": {"r²SCAN_gap_without_the_coupling_eV": 0.96, "r²SCAN_gap_with_the_coupling_eV": 0.95, "valence_top_at": "zone-boundary point k = (0.5, 0.5, −0.5)", "conduction_bottom_at": "near k = (0, 0.17, 0)", "valence_spin_splitting_meV": 0, "valence_spin_splitting_coefficient_α_eV_Å": 0, "conduction_spin_splitting_meV": 0, "conduction_spin_splitting_coefficient_α_eV_Å": 0}, "structure": {"cell": {"a": 14.035, "b": 7.369, "c": 10.161, "beta": 125.86}, "sites": [["Fr", "4i", 0.073, 0, 0.3528], ["Fr", "4i", 0.2814, 0, 0.174], ["V", "4i", 0.3995, 0, 0.8432], ["Se", "4i", 0.3972, 0, 0.617], ["S", "4g", 0, 0.2612, 0], ["S", "4i", 0.225, 0, 0.782]], "relaxed_in": "r²SCAN+rVV10", "starting_structure": "a guess, made by putting other elements into another crystal's structure, with its cell estimated from like compounds, by learned potentials and a fit to DFT's volumes"}, "ground_state": {"method": "r²SCAN+rVV10", "program": "dft", "energy_above_hull_meV_per_atom": 4, "magnetic_order": "none"}, "notes_on_the_results": {"notes": ["Without the coupling, neither edge is a threefold level that lies clear of the other bands, so no split-off energy is given.", "The remaining notes are on the crystal's structure and ground state.", "At its size, the gap in r²SCAN+rVV10 is typically 20 to 40% too narrow, by our tests, and can be under half the real one."]}, "run_times": {"this_property": ["r²SCAN single point, 2 runs (12 atoms): 17 s (3×3×3 k-mesh) and 35 s (100 k-points) on 4 vCPUs (Intel Xeon).", "r²SCAN single point with band energies, 2 runs (12 atoms, 60 k-points): 15 s (bands at 63 k-points) and 33 s (bands at 107 k-points) on 16 vCPUs.", "r²SCAN+SOC single point with band energies (12 atoms, 36 k-points, with a search for the band edges over many further k-points): 12 min on 16 vCPUs (Intel Xeon).", "Together these used 3.4 vCPU-hours."]}}